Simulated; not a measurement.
{"title": "Diffusion of Fe through hexagonal VN, by N vacancies", "series": ["Fe in conducting nitrides, on a non-metal's site", "Guests in hexagonal VN, on the N site"], "method": "Plane-wave PAW DFT in our DFT code, in a neutral periodic cell of the ideal crystal, of fixed size, at 0 K, with no zero-point energy or spin–orbit coupling. The learned potential PET-OMat-S 1.0 proposed starting structures, and gives none of the values. r²SCAN relaxed them with quicker settings: a 2×2×2 k-mesh, a smearing of 0.2 eV, coarser grids, larger cores for a host's late metals, and plane waves that fade out around 390 eV. r²SCAN's energies are single points at those structures, on a 6×6×6 mesh (interpolated from a coarser one) with that cutoff at 510 eV and a search for lower electronic and magnetic states, and are extrapolated from a smearing of 0.1 eV to none. PBEsol, RPBE and optB86b-vdW gave single points on the coarse mesh, with spin only where r²SCAN has moments and with those structures stretched to each one's own lattice, and take r²SCAN's correction for the mesh.", "search": "The potential found 16 forms and tried 114 paths between them. r²SCAN then made 17 relaxations, screened the saddles that could matter by single points, and made 17 climbing-image elastic bands, from bent starts. No saddle's vibrations were calculated. The search allows one vacancy, within 4.8 Å of the guest, and at most one host atom on a wrong site, so it leaves out clusters of vacancies. This is diffusion through the perfect lattice, while in a real film grain boundaries are often much faster.", "definitions": "The migration barrier is the highest saddle of the lowest path found on which the guest can travel without end, over the defect's lowest form. The pair has to travel as a whole, so the vacancy must also get round the guest, or leave it and come back. A binding energy is positive where the two attract. The activation energies are the highest saddle over the lone guest on its site, with and without the cost of making the vacancy, and hold at low temperature while few guests are paired. But where a vacancy costs less than the binding energy, most guests on these sites are paired in equilibrium, so the one with equilibrium vacancies counts from the pair, and equals the migration barrier. Clusters aren't allowed for. A guest that prefers another sort of site has to pay that difference too. A removed host atom goes to a reservoir at either of two limits. Each is where the host meets that pure element (body-centred cubic V; N₂ gas) or, if that comes first, where the other element's vacancies cost nothing. Each method has its own limits, which are named as in r²SCAN. These are outer bounds, which ignore antisites, the host's other compounds and any that the guest would form. A relaxation volume is by how much the defect would swell the crystal at a fixed shape (which the bulk modulus also assumes), and directions are on the conventional cell's three axes.", "known_errors": "Against measurements, the main method's activation energies with equilibrium vacancies, taken at a pure element's chemical potential or midway between the two and not at these records' narrower limits, were 51% off on average (2.25 eV, and at worst 101% too high, for Mo in MoSi₂) for 10 cases in TiC, ZrC, NbC, NiAl, MoSi₂, TiSi₂, CoSi₂ and TiN, and 9 were too high. That misses our mark for the values. The other functionals erred alike. The cell's size and the search's limits explain a part. The rest, which wasn't tested, is probably that real samples are off stoichiometry, and diffuse by clusters of defects or along boundaries. So diffusion in a real film may be many decades faster. The barrier wasn't checked apart from the other terms. In tests, a final mesh 1.6 times as dense moved 9 barriers by 0.01 eV on average (0.4% of their size, and 0.03 eV at most), and 21 vacancies' formation energies by 0.03 eV on average (1.4% of their size, and 0.13 eV at most). Cells of twice the size moved 14 barriers by 0.09 eV on average (3.0% of their size, and 0.39 eV at most), and 12 vacancies' formation energies by 0.07 eV on average (2.3% of their size, and 0.29 eV at most). VASP in our DFT code's place moved 7 barriers by 0.01 eV on average (0.3% of their size, and 0.02 eV at most), and 4 vacancies' formation energies by 0.01 eV on average (0.3% of their size, and 0.02 eV at most). The search can miss a lower path or form. Of 53 routes that a test searched again, twice as hard and with other potentials, 4 ended with a saddle or a resting form over 0.1 eV lower, and 2 with one that much higher, by up to 23% of the barrier. Binding energies are less sure in proportion. The denser mesh moved 7 of them by 0.03 eV on average (9% of their size, and 0.06 eV at most), and the larger cells moved 10 by 0.04 eV (10%, and 0.14 eV at most).", "doubts": ["Some of these results are doubtful; see the notes after them."], "host": {"name": "hexagonal VN", "structure": "WC type", "space_group": "P-6m2 (187)", "r²SCAN lattice constants, Å": [2.728, 2.728, 2.633], "r²SCAN bulk modulus, GPa": 359, "supercell": "128 sites, at least 10.53 Å from their images", "formation energy, eV per atom": {"r²SCAN": -1.35, "PBEsol": -1.38, "RPBE": -0.97, "optB86b-vdW": -1.37}, "r²SCAN mean Bader charges, e": {"V": 1.49, "N": -1.49}, "r²SCAN chemical potentials, in eV from the pure elements'": {"V-rich": {"V": 0.0, "N": -2.71}, "N-rich": {"V": -2.71, "N": 0.0}}}, "values": {"migration barrier, eV": {"r²SCAN": 3.57, "PBEsol": 3.39, "RPBE": 3.18, "optB86b-vdW": 3.34}, "vacancy's formation energy, eV": {"against pure N": {"r²SCAN": 3.87, "PBEsol": 3.91, "RPBE": 2.97, "optB86b-vdW": 3.9}, "V-rich": {"r²SCAN": 1.16, "PBEsol": 1.15, "RPBE": 1.02, "optB86b-vdW": 1.16}, "N-rich": {"r²SCAN": 3.87, "PBEsol": 3.91, "RPBE": 2.97, "optB86b-vdW": 3.9}}, "activation energy with equilibrium vacancies, eV": {"V-rich": {"r²SCAN": 3.57, "PBEsol": 3.39, "RPBE": 3.18, "optB86b-vdW": 3.34}, "N-rich": {"r²SCAN": 5.79, "PBEsol": 5.77, "RPBE": 4.74, "optB86b-vdW": 5.76}}, "binding energy of the lowest pair, eV": {"r²SCAN": 1.65, "PBEsol": 1.53, "RPBE": 1.4, "optB86b-vdW": 1.48}, "activation energy at a fixed concentration of vacancies, eV": {"r²SCAN": 1.92, "PBEsol": 1.87, "RPBE": 1.77, "optB86b-vdW": 1.86}, "r²SCAN binding energy of a pair 4.72 Å apart, partly with the quicker settings, eV": 0.2, "the path's highest hop that moves the guest": {"in which": "an atom of N moves 1.5 Å and the guest moves 1.29 Å", "its top over the lowest pair, eV": {"r²SCAN": 3.16, "PBEsol": 2.98, "RPBE": 2.75, "optB86b-vdW": 2.92}}, "directions": "That barrier is for travel within the (0 0 1) plane or any equivalent. A vacancy that goes further than 4.8 Å from the guest wasn't tried, and might open more directions at that barrier.", "migration barrier in all three dimensions (an upper bound), eV": {"r²SCAN": 4.38, "PBEsol": 4.56, "RPBE": 3.98, "optB86b-vdW": 4.44}, "agreement": "r²SCAN, PBEsol, RPBE and optB86b-vdW put the migration barrier from 3.18 to 3.57 eV, a spread of 11% of r²SCAN's value."}, "rates": {"about": "Each is log₁₀ of a rate in s⁻¹, as ν exp(−E/kT) with that functional's energy. ν is 13 THz, the frequency in a sine-shaped well of the limiting hop's r²SCAN height, length and mass. That leaves out the entropy and the number of equivalent hops, which can add two or more decades, and an error of 0.1 eV is 0.75 decades at 400 °C.", "one pair's passages over the highest saddle": {"100 °C": {"r²SCAN": -35.1, "PBEsol": -32.7, "RPBE": -29.8, "optB86b-vdW": -32.0}, "400 °C": {"r²SCAN": -13.6, "PBEsol": -12.3, "RPBE": -10.7, "optB86b-vdW": -11.9}, "800 °C": {"r²SCAN": -3.7, "PBEsol": -2.8, "RPBE": -1.8, "optB86b-vdW": -2.6}}}, "the lowest form, in r²SCAN": {"form": "The guest lies off the sites, 1.07 Å from the nearest. Empty sites: N (1.1 Å from the guest), N (1.8 Å from the guest).", "guest's nearest atoms' distances, Å": {"N": [1.96], "V": [2.04, 2.04, 2.14, 2.14, 2.53, 2.53]}, "guest's Bader charge, e": -0.95, "guest's Bader volume, Å³": 13.6, "guest's moment, μB": 0.21, "relaxation volume, Å³": 8.8, "atoms around the guest (x y z from it, Å)": "N 0.42 -1.91 0.00; V 0.43 1.39 -1.43; V 0.43 1.39 1.43; V -1.04 -1.24 1.41; V -1.04 -1.24 -1.41; V 1.79 -1.18 -1.35; V 1.79 -1.18 1.35; N 0.41 2.83 0.00; N -0.98 0.46 -2.65; N -0.98 0.46 2.65; V -2.31 1.23 -1.33; V -2.31 1.23 1.33; N -2.33 -1.94 0.00; N 1.77 0.46 2.62; N 1.77 0.46 -2.62; N 0.39 -1.93 -2.66; N 0.39 -1.93 2.66"}, "the highest saddle, in r²SCAN": {"on a hop in which": "an atom of N moves 2.67 Å", "that atom's nearest atoms' distances, Å": {"V": [1.87, 1.87, 2.06, 2.06, 2.33, 2.33], "N": [2.15]}, "guest's nearest atoms' distances, Å": {"N": [2.0], "V": [2.08, 2.08, 2.09, 2.09]}, "guest's Bader charge, e": -0.79, "guest's Bader volume, Å³": 12.5, "guest's moment, μB": 0.35, "relaxation volume, Å³": 11.3, "atoms around the guest (x y z from it, Å)": "N -1.38 1.45 0.00; V 1.59 -0.11 -1.34; V 1.59 -0.11 1.34; V -1.53 -0.14 -1.42; V -1.53 -0.14 1.42; V -0.04 2.26 -1.32; V -0.04 2.26 1.33; V 0.00 -2.44 -1.32; V 0.00 -2.45 1.33; N 0.00 -0.92 -2.64; N 0.00 -0.92 2.64; N 2.63 1.05 0.00; N -2.78 -0.91 0.00; N 2.81 -1.10 0.00; N 1.39 1.47 -2.60; N 1.39 1.47 2.60; N -1.38 1.45 -2.66; N -1.38 1.45 2.66; N -1.34 -3.23 0.00"}, "path": {"about": "Energies here are r²SCAN's with the quicker settings, over form A, which is the lowest with the final ones. These hops can be repeated without end, and each round advances the guest by 2.36 Å along [2 1 0] on average.", "forms": {"A": {"energy, eV": 0.0, "form": "The guest lies off the sites, 1.07 Å from the nearest. Empty sites: N (1.1 Å from the guest), N (1.8 Å from the guest)."}, "B": {"energy, eV": 3.02, "form": "The guest is on a site of N, 0.52 Å from its centre. Empty or shared sites: N (2.9 Å from the guest), N (2.9 Å from the guest). An atom of N lies off the sites, 1.91 Å from the guest."}, "C": {"energy, eV": 0.7, "form": "The guest lies off the sites, 0.98 Å from the nearest. Empty sites: N (1.0 Å from the guest), N (4.3 Å from the guest)."}, "D": {"energy, eV": 1.45, "form": "The guest is on a site of N, 0.46 Å from its centre. Empty site: N (4.7 Å from the guest)."}}, "hops": [{"from": "A", "to": "B", "in which": "an atom of N moves 1.5 Å and the guest moves 1.29 Å", "top, eV": 3.1}, {"from": "B", "to": "A", "in which": "an atom of N moves 1.5 Å and the guest moves 1.29 Å", "top, eV": 3.1}, {"from": "A", "to": "C", "in which": "an atom of N moves 2.67 Å", "top, eV": 3.55}, {"from": "C", "to": "D", "in which": "the guest moves 1.06 Å", "top, eV": 1.73}, {"from": "D", "to": "C", "in which": "the guest moves 1.06 Å", "top, eV": 1.73}, {"from": "C", "to": "A", "in which": "an atom of N moves 2.67 Å", "top, eV": 3.55}, {"from": "A", "to": "A", "in which": "the guest moves 0.79 Å", "top, eV": 0.07}]}, "notes_on_the_results": {"doubts": ["A host atom's hop limits the path, and atoms can take wrong sites well under its top. Cycles with two host atoms on wrong sites weren't tried, so the barrier is an upper bound."]}, "run_times": ["r²SCAN relaxation of the perfect supercell, in our DFT code (128 atoms): 50 s on 16 vCPUs (AMD EPYC).", "r²SCAN single points at the full cutoff, on the fine mesh with a search for lower electronic states, and on the coarse mesh, in our DFT code, 2 runs (127 to 128 atoms): 336 to 379 s each on 32 vCPUs (AMD EPYC).", "single points in PBEsol, RPBE, optB86b-vdW, in our DFT code, 2 runs (127 to 128 atoms): 97 to 106 s each on 8 vCPUs (AMD EPYC).", "relaxations of a reference crystal or molecule in each functional, in our DFT code, 8 runs (1 to 2 atoms): 8 to 26 s each on 8 vCPUs (AMD EPYC).", "a search for forms and paths with the learned potential PET-OMat-S 1.0, which only proposes structures (127 atoms): 1,997 s on 8 vCPUs (AMD EPYC).", "a stretch of the search for the lowest path, which is many r²SCAN relaxations and elastic bands, in our DFT code (127 atoms): 1,459 s on one H100.", "r²SCAN single points at the full cutoff, on the fine mesh with a search for lower electronic states, and on the coarse mesh, in our DFT code, 5 runs (127 to 128 atoms): 47 to 84 s each on one H100.", "single points in PBEsol, RPBE, optB86b-vdW, in our DFT code, 2 runs (127 to 128 atoms): 10 to 103 s each on one H100.", "a search for single sites' forms with the learned potential PET-OMat-S 1.0, which only proposes structures, 2 runs (127 to 128 atoms): 98 to 530 s each on 4 vCPUs (AMD EPYC).", "r²SCAN relaxations of one site, in our DFT code, 2 runs (127 to 128 atoms): 49 to 246 s each on 8 vCPUs (AMD EPYC, AMD EPYC 9755)."]}